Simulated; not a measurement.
{"formula": "Y2O3", "space_group": "Ia-3", "property": "the elastic constants, and the bulk, shear and Young's moduli", "method": {"name": "small strains, starting from the crystal as relaxed in MS2", "program": "VASP 6.6.1", "run_in": "MS2", "as_run": ["VASP strained the relaxed crystal, in MS2."], "in_general": "The cell is strained slightly along each independent direction, its atoms are relaxed, and the elastic constants are read from the stresses, in the ground state's own method and magnetic order. The moduli are Hill's means for a dense polycrystal at 0 K. They say how a perfect crystal gives at first, and nothing of when it yields or breaks. Our DFT code, VASP or ABINIT gives the forces and stresses, and our own scripts fit the constants to them. Outside our DFT code they also relax the atoms, and they correct VASP's stress for its cutoff."}, "notes": ["VASP strained the relaxed crystal, in MS2."], "caution": "Some of these results are doubtful; see the notes after them.", "values": {"bulk_modulus_in_GPa": null, "shear_modulus_in_GPa": null, "Young's_modulus_in_GPa": null}, "structure": {"cell": {"a": 10.591}, "sites": [["Y", "8a", 0, 0, 0], ["Y", "24d", 0.2823, 0, 0.25], ["O", "48e", 0.0985, 0.141, 0.6296]], "relaxed_in": "MS2", "starting_structure": "a measured one from the Crystallography Open Database"}, "notes_on_the_results": {"notes": ["Stiffness: no reliable result. Two cells with opposite strains lie on average 0.07 meV per atom lower than they would if their stress were linear in the strain, so the stresses give no reliable elastic constants. That happens where the atoms are about to shift off their places, and any strain of that kind tips them.", "A linear fit to the stresses all the same gives, in GPa, C₁₁ = 220, C₁₂ = 111, C₄₄ = 74.1 (atoms relaxed under strains of about 1%). Hill's mean of those gives a bulk modulus of 147 GPa and a shear modulus of 65.5 GPa. These numbers may be far off, and don't count as results."]}, "run_times": {"this_calculation": ["The learned potential PET-OMat, finite-difference Hessian to precondition DFT's relaxation, 3 runs (40 atoms): 9 to 12 s each on 4 vCPUs (Intel Xeon), summing to 33 s.", "VASP, MS2 relaxation in a fixed cell for the elastic constants, 2 runs (40 atoms, 32 k-points, 3 steps): 14 to 15 min each on 32 vCPUs (AMD EPYC).", "VASP, MS2 relaxation in a fixed cell for the elastic constants (40 atoms, 32 k-points, 2 steps): 7.8 min on 16 vCPUs (Intel Xeon).", "Together these used 18 vCPU-hours."]}}